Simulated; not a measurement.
{"formula": "Cs3Na3MgI8", "space_group": "R-3m", "property": "orbital make-up of the electronic states", "method": {"name": "r²SCAN+rVV10, with Löwdin's projections of the states", "program": "our DFT code", "known_error": "In our tests on 61 crystals, our DFT code and VASP agreed within 0.05 eV on a centre and 1 point on a share nine times in ten, but another choice of orbitals often changes a share by 10 to 60% of itself, and typically moves a centre by 0.1 eV, or by 0.3 for an early metal's d and 0.7 for a metal's p."}, "notes": ["Our DFT code projects the states on free atoms' orbitals, made orthogonal by Löwdin's method, and our own script averages over energy, so counts and shares are approximate.", "A shell's centre is the mean energy of the middle 80% of its filled states, over all its element's atoms, and its marks are the means around their 10% and 90% points. Its count includes its share of the bonds, so a formally empty shell has one too.", "Energies are from the valence-band top, and states are counted down to −17 eV. A shell may have gaps between its marks, so its centre is a mean and needn't be a level. Weight in a distant band can pull a mark far out, and the centre too.", "The shares of the highest filled and the lowest empty state are means over any states that are degenerate with them. Those within 0.3 eV can differ, since a flatter band nearby can outweigh that state.", "The empty d shell of Cs isn't projected on, so the other atoms' shares take in part of that weight.", "These states are calculated without spin–orbit coupling, which would split Cs 5p and I 5p.", "The remaining notes are on the crystal's structure and ground state.", "The gap of a halide in r²SCAN+rVV10 is typically 25 to 35% too narrow, by our tests.", "With spin–orbit coupling a gap in r²SCAN+rVV10 is usually too narrow, so it needn't be nearer the real one than the gap without."], "caution": "Some of these results are doubtful; see the notes after them.", "values": {"filled_shells": {"Cs 5p": {"electrons_per_atom": 6.0, "centre_eV": -7.36, "lower_mark_eV": -7.6, "upper_mark_eV": -7.2}, "I 5p": {"electrons_per_atom": 5.7, "centre_eV": -0.84, "lower_mark_eV": -1.8, "upper_mark_eV": -0.2}}, "shares_within_0.3_eV_of_the_valence_band_top_percent": {"I 5p": 98, "the rest": 2}, "shares_within_0.3_eV_of_the_conduction_band_bottom_percent": {"I 5p": 9, "the rest": 91}, "shares_of_the_highest_filled_state_percent": {"I 5p": 99, "the rest": 1}, "shares_of_the_lowest_empty_state_percent": {"I 5p": 7, "the rest": 93}}, "structure": {"cell": {"a": 9.284, "c": 26.378}, "sites": [["Cs", "9d", 0.5, 0, 0.5], ["Na", "9e", 0.5, 0, 0], ["Mg", "3a", 0, 0, 0], ["I", "6c", 0, 0, 0.2668], ["I", "18h", 0.1546, 0.8454, 0.0628]], "relaxed_in": "r²SCAN+rVV10", "starting_structure": "a calculated one from the Alexandria database"}, "ground_state": {"method": "r²SCAN+rVV10", "program": "our DFT code", "energy_above_hull_meV_per_atom": 62, "magnetic_order": "none"}, "notes_on_the_results": {"notes": ["The highest energy at which Cs 5p holds most of the states is −7.18 eV, and the next band begins 4.45 eV above that.", "The rest of the states lies in shells that aren't named, such as most elements' outer s, or in no orbital, as between the atoms. At the conduction-band bottom it is so large that the named shells are a poor description. Most metals' empty p shells aren't projected on, so their neighbours' counts and shares take in part of that weight."]}, "run_times": {"this_property": ["Our DFT code, r²SCAN+rVV10 single point with density of states (15 atoms, 4×4×4 k-mesh, 8×8×8 k-mesh for the density of states): 60 s on 16 vCPUs (Intel Xeon)."]}}